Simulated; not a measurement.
{"molecule": "HfCl3(SMe)", "what": "How trichloro(methanethiolato)hafnium ionises, takes up an electron and breaks into ions, in the gas", "formula": "CH3Cl3HfS", "ligands": {"SMe": "methanethiolato"}, "about": "Each species is calculated as one molecule in vacuum, in its lowest form found. Molecules are chosen to fill series, and some have never been made.", "series": ["The ions of MCl3(SMe), in the gas", "The ions of Hf(SMe)X3, in the gas", "The ions of HfCl3X, in the gas", "The ions of HfCl₄₋ₙ(SMe)ₙ, in the gas", "Ions by the loss of Cl from MCl3(SMe), in the gas", "Ions by the loss of X from Hf(SMe)X3, in the gas", "Ions by the loss of Cl from HfCl3X, in the gas", "Ions by the loss of SMe from MCl3(SMe), in the gas", "Ions by the loss of SMe from Hf(SMe)X3, in the gas", "Ions by the loss of X from HfCl3X, in the gas"], "method": {"program": "PySCF 2.15.1, with density fitting. Our own code converges most of its orbitals, by direct minimisation, moves the atoms, and does some of its sums in a faster order.", "structures": "Relaxed in ωB97X-D3(BJ) and def2-TZVP (def2-SVP on C and H past 12 atoms), with core potentials beyond Kr, and with diffuse s and p functions for an anion. Differences of its forces gave the harmonic vibrations. Hirshfeld's charges and spins rest on spherical, spin-restricted Hartree–Fock atoms in their ground configurations, with fractional fillings.", "search": "A neutral's shapes, conformers and spins were searched with the learned potential OrbMol-v2, and then with DFT. Each ion was relaxed in its likely spins, first in def2-SVP, from the neutral's structure, from forms that the potential proposed and, with up to 8 atoms, from stretched and bent ones. SMe⁺ also started with a hydrogen moved on to the radical's N, O or S. An ion is given in the lowest form that any start reached, even if its bonds changed. Other isomers weren't searched for, and may lie lower. For HfCl3(SMe)⁻ and HfCl2(SMe)⁺, a low form with other bonds that the search had passed over was then tried in ωB97M-V. Whatever its spin, such a further form is given only if, with the shared terms, it's over 0.05 eV below the first in ωB97M-V, and below it in another functional too.", "energies": "Differences of single points on those structures, with all electrons and scalar relativity (X2C), in x2c-TZVPPall with diffuse s, p and d functions (on H, x2c-TZVPall with a diffuse s). Each electronic state is the lowest found in ωB97X-D3(BJ), and the other methods start from it. Open shells are unrestricted, and so is a singlet where that was found to lower it. The main method is ωB97M-V, whose VV10 term is added after convergence, and B2GP-PLYP is a double hybrid. Each species has the spin that is lowest in ωB97M-V, unless all three other functionals put another lower. PBE0, and r²SCAN more so, tend to spread a hole or an extra electron too widely, which makes such ions too stable. An anion counts only if it holds its electron, in ωB97M-V and at its own structure, since the energy of one that doesn't depends on the basis.", "CCSD(T)": "On BHandHLYP's determinant of the same state, in x2c-QZVPPall with diffuse s to f functions (on H, x2c-TZVPPall with diffuse s and p). The empty orbitals are cut to the natural ones with fillings over about 10⁻⁴, and MP2 adds the rest. The valence is correlated, with the outer core of groups 1 to 12 and the filled d shell of groups 13 and 14. It isn't extrapolated to a complete basis.", "shared_terms": "Every method's value includes the same spin–orbit shift, from two-component X2C with Boettger's screening, in a split-valence basis, with 30% exact and 70% non-collinear Slater exchange, whose spin part is scaled where a transition metal's spin would otherwise change. In tests that scaling itself lowered a state by up to 0.14 eV (2% of an ionisation energy), and which states had it isn't recorded. The shift can also miss much of a degenerate level's lowering, which matters most in small radicals of heavy metals. Adiabatic values and thresholds are for 0 K, with the same unscaled zero-point energies. Vertical ones have none. An affinity is positive where the anion lies below the neutral.", "neutrals_whose_search_was_refined_in_PBE0-D3(BJ)_in_dft": ["HfCl3(SMe)", "HfCl3", "SMe"]}, "checks_against_measurements": ["On 24 measured vertical ionisation energies of transition metals' compounds (d⁰ and d¹⁰ halides and oxides, metallocenes and two carbonyls), ωB97M-V is off by a mean of 0.22 eV (2.3%), which passes the limit of 5% that was set beforehand, as do its trends. It had no case like this one, so this counts as unchecked.", "On 23 measured adiabatic ionisation energies of transition metals' compounds (small oxides, carbonyls, Cp compounds and three monofluorides), ωB97M-V is off by a mean of 0.22 eV (2.9%), which passes the limit of 5% that was set beforehand, as do its trends. It had no case like this one, so this counts as unchecked.", "On 36 measured adiabatic electron affinities of transition metals' compounds (mostly oxides and carbonyls, with only two halides), ωB97M-V is off by a mean of 0.20 eV (9.8%), which passes the limit of 12% that was set beforehand, as do its trends. It had no case like this one, so this counts as unchecked.", "On 14 measured vertical detachment energies (two thirds of them of metal halides' closed-shell anions), ωB97M-V is off by a mean of 0.13 eV (2.7%), but that is too few to judge. It gave no value for 1 more. Its mean signed error is -2.0%, and its largest is 0.22 eV. Its differences between related molecules are 17% off, and 5 of the 5 that are clearly not zero have the right sign. The other methods' mean errors are PBE0-D3(BJ) 11.1% on 14, r²SCAN-D4 15.0% on 14, B2GP-PLYP-D3(BJ) 5.4% on 14, CCSD(T) 1.2% on 14.", "On 16 measured thresholds of dissociative ionisation (of halomethanes, three hydrides and three carbonyls), ωB97M-V is off by a mean of 0.25 eV (2.1%), which passes the limit of 3% that was set beforehand, as do its trends. It had no case like this one, so this counts as unchecked.", "Vertical affinities and the other thresholds have no check of their own."], "check_of_the_search": "120 of these molecules, of up to 25 atoms, were drawn at random and calculated again from other starts, with twice the search. Of 63 main-group ones, 59 kept their ionisation energies and adiabatic affinity within 0.05 eV (about 0.5% of an ionisation energy), and in 1 a value changed by over 0.2 eV or only one search found the ion. Of 57 with a transition metal, 54 kept their ionisation energies and adiabatic affinity within 0.05 eV (about 0.5% of an ionisation energy), and in none a value changed by over 0.2 eV or only one search found the ion.", "check_in_a_second_code": "Psi4 1.11 repeated ωB97M-V's single points for 56 small molecules drawn at random, from its own first guess and with no search for the electronic state. Of 99 adiabatic ionisation energies and affinities, 88 agree within 0.02 eV (about 0.2% of an ionisation energy, or 1% of an affinity), and 9 differ by over 0.1 eV. In 8 of those Psi4's total energies are the higher, as they would be if it stopped in a higher state. The median difference is 0.3 meV. ", "doubts": ["Some of these results are doubtful; see the notes after them."], "ionisation": {"vertical_ionisation_energy": {"eV": {"ωB97M-V": 9.78, "PBE0-D3(BJ)": 9.65, "r²SCAN-D4": 9.56, "B2GP-PLYP-D3(BJ)": 9.76, "CCSD(T)": 9.87}, "agreement": "They agree on its sign, and span 0.31 eV (3% of ωB97M-V's).", "of_which_eV": {"spin–orbit": 0.0}}, "adiabatic_ionisation_energy": {"eV": {"ωB97M-V": 9.23, "PBE0-D3(BJ)": 9.12, "r²SCAN-D4": 9.11, "B2GP-PLYP-D3(BJ)": 9.21, "CCSD(T)": 9.3}, "agreement": "They agree on its sign, and span 0.19 eV (2% of ωB97M-V's).", "of_which_eV": {"zero-point": -0.03, "spin–orbit": 0.0}}, "the_ion's_relaxation_from_the_neutral's_structure_in_ωB97M-V_eV": -0.53, "the_orbital_that_is_emptied_in_ωB97M-V": {"percent_on": {"S 3p": 79, "Hf 5d": 7, "Cl 3p": 6, "H 1s": 5}, "rms_radius_Å": 1.6, "without_that_electron_it_is_a": "doublet"}}, "attachment": {"vertical_electron_affinity": {"eV": {"ωB97M-V": 0.55, "PBE0-D3(BJ)": 0.56, "r²SCAN-D4": 0.55, "B2GP-PLYP-D3(BJ)": 0.39, "CCSD(T)": 0.42}, "agreement": "They agree on its sign, and span 0.17 eV (31% of ωB97M-V's).", "of_which_eV": {"spin–orbit": 0.03}}, "adiabatic_electron_affinity": {"eV": {"ωB97M-V": 1.05, "PBE0-D3(BJ)": 1.01, "r²SCAN-D4": 1.01, "B2GP-PLYP-D3(BJ)": 0.93, "CCSD(T)": 1.01}, "agreement": "They agree on its sign, and span 0.12 eV (11% of ωB97M-V's).", "of_which_eV": {"zero-point": 0.03, "spin–orbit": -0.02}}, "anion's_vertical_detachment_energy": {"eV": {"ωB97M-V": 1.92, "PBE0-D3(BJ)": 1.9, "r²SCAN-D4": 1.91, "B2GP-PLYP-D3(BJ)": 1.8, "CCSD(T)": 1.84}, "agreement": "They agree on its sign, and span 0.12 eV (6% of ωB97M-V's).", "of_which_eV": {"spin–orbit": 0.01}}, "the_ion's_relaxation_from_the_neutral's_structure_in_ωB97M-V_eV": -0.51, "the_extra_electron's_orbital_in_the_relaxed_anion_in_ωB97M-V": {"percent_on": {"Hf 5d": 65, "Hf 6s": 13, "Cl 3p": 9, "beyond the free atoms' filled and partly filled shells": 9}, "rms_radius_Å": 1.8, "without_that_electron_it_is_a": "singlet"}}, "breaking": {"a_threshold_is": "The least energy that an electron has to bring, for two parts at rest in their lowest forms. An ion can appear later than that, since no barrier or rate of breaking is calculated, and attachment happens only at the molecule's resonances, which aren't calculated either. A negative threshold means that the step gives out energy. To break a bond into neutrals or an ion pair, an electron usually has to excite the molecule first, which can take several eV more than the energy given. Only the breaks that are listed were calculated, and another, such as one within a ligand or the loss of H2 or HX, may need less.", "breaks": [{"parts": [{"species": "HfCl2(SMe)", "name": "dichloro(methanethiolato)hafnium", "spins": {"HfCl2(SMe)": "doublet", "HfCl2(SMe)⁺": "singlet", "HfCl2(SMe)⁻": "singlet"}, "in_ωB97M-V_eV": {"adiabatic ionisation energy, to HfCl2(SMe)⁺ (rearranged)": 7.16, "adiabatic electron affinity": 1.13}, "notes": ["HfCl2(SMe)⁺ has 1 new Hf–H contact at a bonding distance (2.32 Å).", "In ωB97M-V a singlet form of HfCl2(SMe)⁺ with the neutral's bonds lies 0.04 eV higher at 0 K, and gives an ionisation energy of 7.20 eV."]}, {"species": "Cl", "name": "chlorine atom", "spins": {"Cl": "doublet", "Cl⁺": "triplet", "Cl⁻": "singlet"}, "in_ωB97M-V_eV": {"adiabatic ionisation energy": 12.99, "adiabatic electron affinity": 3.59}}], "thresholds": [{"bond dissociation energy at 0 K": "HfCl3(SMe) → HfCl2(SMe) + Cl", "eV": {"ωB97M-V": 5.33, "PBE0-D3(BJ)": 5.26, "r²SCAN-D4": 5.32, "B2GP-PLYP-D3(BJ)": 5.36, "CCSD(T)": 5.29}, "agreement": "They agree on its sign, and span 0.10 eV (2% of ωB97M-V's).", "of_which_eV": {"zero-point": -0.05, "spin–orbit": -0.02}}, {"dissociative ionisation": "e⁻ + HfCl3(SMe) → HfCl2(SMe)⁺ (rearranged) + Cl + 2 e⁻", "eV": {"ωB97M-V": 12.49, "PBE0-D3(BJ)": 12.41, "r²SCAN-D4": 12.49, "B2GP-PLYP-D3(BJ)": 12.49, "CCSD(T)": 12.48}, "agreement": "They agree on its sign, and span 0.08 eV (1% of ωB97M-V's).", "of_which_eV": {"zero-point": -0.04, "spin–orbit": -0.04}, "dissociation_energy_of_HfCl3(SMe)⁺_into_these_in_ωB97M-V_eV": 3.26}, {"dissociative ionisation": "e⁻ + HfCl3(SMe) → HfCl2(SMe) + Cl⁺ + 2 e⁻", "eV": {"ωB97M-V": 18.31, "PBE0-D3(BJ)": 18.23, "r²SCAN-D4": 18.34, "B2GP-PLYP-D3(BJ)": 18.25, "CCSD(T)": 18.19}, "agreement": "They agree on its sign, and span 0.15 eV (1% of ωB97M-V's).", "of_which_eV": {"zero-point": -0.05, "spin–orbit": 0.0}, "dissociation_energy_of_HfCl3(SMe)⁺_into_these_in_ωB97M-V_eV": 9.08}, {"dissociative attachment": "e⁻ + HfCl3(SMe) → HfCl2(SMe)⁻ + Cl", "eV": {"ωB97M-V": 4.2, "PBE0-D3(BJ)": 4.29, "r²SCAN-D4": 4.44, "B2GP-PLYP-D3(BJ)": 4.26, "CCSD(T)": 4.05}, "agreement": "They agree on its sign, and span 0.39 eV (9% of ωB97M-V's).", "of_which_eV": {"zero-point": -0.07, "spin–orbit": -0.03}, "dissociation_energy_of_HfCl3(SMe)⁻_into_these_in_ωB97M-V_eV": 5.25}, {"dissociative attachment": "e⁻ + HfCl3(SMe) → HfCl2(SMe) + Cl⁻", "eV": {"ωB97M-V": 1.74, "PBE0-D3(BJ)": 1.74, "r²SCAN-D4": 1.75, "B2GP-PLYP-D3(BJ)": 1.86, "CCSD(T)": 1.76}, "agreement": "They agree on its sign, and span 0.12 eV (7% of ωB97M-V's).", "of_which_eV": {"zero-point": -0.05, "spin–orbit": 0.02}, "dissociation_energy_of_HfCl3(SMe)⁻_into_these_in_ωB97M-V_eV": 2.79}, {"ion pair": "e⁻ + HfCl3(SMe) → HfCl2(SMe)⁺ (rearranged) + Cl⁻ + e⁻", "eV": {"ωB97M-V": 8.9, "PBE0-D3(BJ)": 8.89, "r²SCAN-D4": 8.92, "B2GP-PLYP-D3(BJ)": 8.98, "CCSD(T)": 8.96}, "agreement": "They agree on its sign, and span 0.09 eV (1% of ωB97M-V's).", "of_which_eV": {"zero-point": -0.04, "spin–orbit": 0.0}}]}, {"parts": [{"species": "HfCl3", "name": "hafnium trichloride", "spins": {"HfCl3": "doublet", "HfCl3⁺": "singlet", "HfCl3⁻": "singlet"}, "in_ωB97M-V_eV": {"adiabatic ionisation energy": 7.78, "adiabatic electron affinity": 1.34}}, {"species": "SMe", "name": "methanethiyl radical", "spins": {"SMe": "doublet", "SMe⁺": "singlet", "SMe⁻": "singlet"}, "in_ωB97M-V_eV": {"adiabatic ionisation energy, to SMe⁺ (rearranged)": 7.86, "adiabatic electron affinity": 1.8}, "notes": ["SMe⁺ has 1 stretched or broken C–H bond (2.25 Å) and 1 new S–H contact at a bonding distance (1.35 Å).", "In the search's def2-SVP, the lowest form with the neutral's bonds is a triplet 1.2 eV higher, which may not be a minimum."]}], "thresholds": [{"bond dissociation energy at 0 K": "HfCl3(SMe) → HfCl3 + SMe", "eV": {"ωB97M-V": 3.86, "PBE0-D3(BJ)": 3.82, "r²SCAN-D4": 3.81, "B2GP-PLYP-D3(BJ)": 3.96, "CCSD(T)": 3.88}, "agreement": "They agree on its sign, and span 0.15 eV (4% of ωB97M-V's).", "of_which_eV": {"zero-point": -0.1, "spin–orbit": 0.01}}, {"dissociative ionisation": "e⁻ + HfCl3(SMe) → HfCl3⁺ + SMe + 2 e⁻", "eV": {"ωB97M-V": 11.64, "PBE0-D3(BJ)": 11.57, "r²SCAN-D4": 11.59, "B2GP-PLYP-D3(BJ)": 11.71, "CCSD(T)": 11.68}, "agreement": "They agree on its sign, and span 0.14 eV (1% of ωB97M-V's).", "of_which_eV": {"zero-point": -0.09, "spin–orbit": -0.01}, "dissociation_energy_of_HfCl3(SMe)⁺_into_these_in_ωB97M-V_eV": 2.4}, {"dissociative ionisation": "e⁻ + HfCl3(SMe) → HfCl3 + SMe⁺ (rearranged) + 2 e⁻", "eV": {"ωB97M-V": 11.72, "PBE0-D3(BJ)": 11.82, "r²SCAN-D4": 11.8, "B2GP-PLYP-D3(BJ)": 11.87, "CCSD(T)": 11.75}, "agreement": "They agree on its sign, and span 0.15 eV (1% of ωB97M-V's).", "of_which_eV": {"zero-point": -0.12, "spin–orbit": 0.02}, "dissociation_energy_of_HfCl3(SMe)⁺_into_these_in_ωB97M-V_eV": 2.48}, {"dissociative attachment": "e⁻ + HfCl3(SMe) → HfCl3⁻ + SMe", "eV": {"ωB97M-V": 2.52, "PBE0-D3(BJ)": 2.62, "r²SCAN-D4": 2.71, "B2GP-PLYP-D3(BJ)": 2.63, "CCSD(T)": 2.43}, "agreement": "They agree on its sign, and span 0.28 eV (11% of ωB97M-V's).", "of_which_eV": {"zero-point": -0.12, "spin–orbit": 0.0}, "dissociation_energy_of_HfCl3(SMe)⁻_into_these_in_ωB97M-V_eV": 3.57}, {"dissociative attachment": "e⁻ + HfCl3(SMe) → HfCl3 + SMe⁻", "eV": {"ωB97M-V": 2.06, "PBE0-D3(BJ)": 2.13, "r²SCAN-D4": 2.11, "B2GP-PLYP-D3(BJ)": 2.23, "CCSD(T)": 2.07}, "agreement": "They agree on its sign, and span 0.17 eV (8% of ωB97M-V's).", "of_which_eV": {"zero-point": -0.09, "spin–orbit": 0.02}, "dissociation_energy_of_HfCl3(SMe)⁻_into_these_in_ωB97M-V_eV": 3.11}, {"ion pair": "e⁻ + HfCl3(SMe) → HfCl3⁺ + SMe⁻ + e⁻", "eV": {"ωB97M-V": 9.84, "PBE0-D3(BJ)": 9.88, "r²SCAN-D4": 9.89, "B2GP-PLYP-D3(BJ)": 9.99, "CCSD(T)": 9.87}, "agreement": "They agree on its sign, and span 0.15 eV (2% of ωB97M-V's).", "of_which_eV": {"zero-point": -0.08, "spin–orbit": 0.01}}]}], "notes": ["In ωB97M-V the lowest dissociative ionisation here is e⁻ + HfCl3(SMe) → HfCl3⁺ + SMe + 2 e⁻, at 11.64 eV. It's the lowest in the other methods too.", "In ωB97M-V the lowest dissociative attachment here is e⁻ + HfCl3(SMe) → HfCl2(SMe) + Cl⁻, at 1.74 eV. It's the lowest in the other methods too."]}, "structures": [{"species": "HfCl3(SMe)", "spin": "singlet", "in_ωB97X-D3(BJ)": {"parts": [{"part": "Hf", "count": 1, "Hirshfeld_charge_e": 0.6}, {"part": "Cl", "count": 1, "distances_Å": {"Hf–Cl": 2.317}, "Hirshfeld_charge_e": -0.17}, {"part": "Cl", "count": 2, "distances_Å": {"Hf–Cl": 2.333}, "Hirshfeld_charge_e": -0.19}, {"part": "SMe", "count": 1, "distances_Å": {"Hf–S": 2.372}, "Hirshfeld_charge_e": -0.06}], "angles_degrees": {"Cl–Hf–Cl": [110], "Cl–Hf–S": [107, 110]}, "zero_point_energy_eV": 1.17, "atoms_Å": "Hf 0.000 0.000 0.000; Cl 2.308 -0.121 0.166; Cl -0.755 2.080 0.741; Cl -0.997 -1.708 1.239; C -2.277 -0.097 -1.774; S -0.531 -0.268 -2.296; H -2.712 0.764 -2.276; H -2.813 -1.008 -2.031; H -2.418 0.061 -0.694"}}, {"species": "HfCl3(SMe)⁺", "spin": "doublet", "⟨S²⟩_in_ωB97M-V": 0.75, "starts_relaxed": {"by the learned potential": 20, "by DFT": 2}, "in_ωB97X-D3(BJ)": {"parts": [{"part": "Hf", "count": 1, "Hirshfeld_charge_e": 0.74, "Hirshfeld_spin": 0.03}, {"part": "Cl", "count": 3, "distances_Å": {"Hf–Cl": 2.286}, "Hirshfeld_charge_e": -0.08, "Hirshfeld_spin": 0.02}, {"part": "SMe", "count": 1, "distances_Å": {"Hf–S": 2.595}, "Hirshfeld_charge_e": 0.5, "Hirshfeld_spin": 0.94}], "angles_degrees": {"Cl–Hf–Cl": [115, 117], "Cl–Hf–S": [100, 105]}, "zero_point_energy_eV": 1.14, "atoms_Å": "Hf 0.000 0.000 0.000; Cl 1.916 1.229 -0.209; Cl -1.961 1.096 -0.383; Cl 0.133 -2.151 -0.765; C 1.490 -1.459 2.691; S 0.030 -0.437 2.558; H 2.277 -1.131 2.010; H 1.180 -2.475 2.411; H 1.825 -1.453 3.727"}}, {"species": "HfCl3(SMe)⁻", "spin": "doublet", "⟨S²⟩_in_ωB97M-V": 0.75, "starts_relaxed": {"by the learned potential": 20, "by DFT": 2}, "in_ωB97X-D3(BJ)": {"parts": [{"part": "Hf", "count": 1, "Hirshfeld_charge_e": 0.32, "Hirshfeld_spin": 0.8}, {"part": "Cl", "count": 3, "distances_Å": {"Hf–Cl": 2.421}, "Hirshfeld_charge_e": -0.34, "Hirshfeld_spin": 0.04}, {"part": "SMe", "count": 1, "distances_Å": {"Hf–S": 2.436}, "Hirshfeld_charge_e": -0.31, "Hirshfeld_spin": 0.09}], "angles_degrees": {"Cl–Hf–Cl": [98, 135], "Cl–Hf–S": [99, 135]}, "zero_point_energy_eV": 1.141, "atoms_Å": "Hf 0.000 0.000 0.000; Cl 2.155 -0.003 1.103; Cl -0.541 2.344 0.336; Cl -0.824 -2.105 0.892; C -2.439 -0.062 -1.579; S -0.770 -0.245 -2.298; H -2.936 0.814 -1.995; H -3.028 -0.962 -1.758; H -2.426 0.084 -0.483"}}], "notes_on_the_results": {"doubts": ["The methods disagree on the spin of HfCl2(SMe)⁻: the triplet is lower in r²SCAN-D4, by up to 0.09 eV. The relaxed HfCl2(SMe)⁻ is taken as the singlet in every method."]}, "run_times": ["ωB97X-D3(BJ) relaxations of a neutral species, with its vibrations, and its single points in four functionals and with spin–orbit coupling, and its ions at that structure, its Hartree–Fock orbitals and its dipole in small fields, in PySCF, 2 runs (8 to 9 atoms): 807 to 970 s each on 8 vCPUs (AMD EPYC).", "CCSD(T) in a quadruple-zeta basis, in PySCF, 18 runs (4 to 9 atoms): 78 to 8,441 s each on 16 vCPUs (AMD EPYC, Intel Xeon).", "search over the ions' shapes, conformers and spins, with the learned potential OrbMol-v2, 4 runs (4 to 9 atoms): 16 to 39 s each on 4 vCPUs (AMD EPYC).", "ωB97X-D3(BJ) relaxations of a cation, with its vibrations, and its single points in four functionals and with spin–orbit coupling, in PySCF, 2 runs (8 to 9 atoms): 512 to 703 s each on 8 vCPUs (AMD EPYC).", "ωB97X-D3(BJ) relaxations of an anion, with its vibrations, and its single points in four functionals and with spin–orbit coupling, in PySCF, 2 runs (8 to 9 atoms): 869 to 1,932 s each on 8 vCPUs (AMD EPYC).", "ωB97X-D3(BJ) relaxations of an anion, with its vibrations, and its single points in four functionals and with spin–orbit coupling, in PySCF, 4 runs (1 to 9 atoms): 13 to 1,271 s each on 4 vCPUs (AMD EPYC).", "search over shapes, conformers and spins, with the learned potential OrbMol-v2 (8 atoms): 14 s on 4 vCPUs (AMD EPYC).", "ωB97X-D3(BJ) relaxations of a cation, with its vibrations, and its single points in four functionals and with spin–orbit coupling, in PySCF, 4 runs (1 to 8 atoms): 14 to 374 s each on 4 vCPUs (AMD EPYC).", "ωB97X-D3(BJ) relaxations of a neutral species, with its vibrations, and its single points in four functionals and with spin–orbit coupling, and its ions at that structure, its Hartree–Fock orbitals and its dipole in small fields, in PySCF, 3 runs (1 to 5 atoms): 20 to 545 s each on 4 vCPUs (AMD EPYC).", "CCSD(T) in a quadruple-zeta basis, in PySCF, 6 runs (1 to 5 atoms): 6 to 41 s each on 4 vCPUs (AMD EPYC)."]}